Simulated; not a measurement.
{"formula": "C14H28CoN2O12", "space_group": "P-1", "property": "surface energy and band edges", "of": {"face": "(1 0 0)", "termination": "H, with C at 0.22 Å beneath it as cut"}, "method": {"name": "r²SCAN+U+rVV10 (U = 2.3 eV on Co) on a slab, with HSE06 for the band edges that are marked so", "program": "dft", "known_error": "Magnets with a gap are untested, and on ten faces of other crystals ionisation energies were on average 0.8 eV too low in r²SCAN and 0.4 eV off in HSE06, and up to 1.7 and 1.1 too low. No slab in those tests had a U."}, "notes": ["The slab was started in the crystal's magnetic order, and no other was tried at the face.", "The band edges are the crystal's own, and leave out the face's states in the gap.", "Layers, chains or molecules can stay where the learned potential left them, with forces under the limit, so the outer atoms' moves are unsure.", "The moments are sizes, for each element's outermost atoms, however deep those lie. Each is within a sphere whose radius is about 0.4 of its atom's shortest bond, so a change in that bond at the face changes the value by that alone.", "The cut isn't flat, but goes round some atoms.", "The cut breaks 2.7 H–C (1.09 Å) and 1.4 C–C (1.50 Å) bonds per nm², besides 8.2 H···O (1.71 to 1.84 Å) hydrogen bonds, for the two new faces together.", "In the slab's middle, the orbitals that have a U started from the crystal's own filling. Near its faces they went on from a thinner slab's, which had started from that too. The free atoms were slightly shaken. The outer ions' other fillings weren't searched, and one may lie lower.", "The slab is bare and stoichiometric. A learned potential (PET-OMat) chose its cut and starting positions, from which r²SCAN+U+rVV10 relaxed it, with its middle held. A reconstruction may have been missed.", "The remaining notes are on the crystal's structure and ground state.", "In our tests on oxides, the gap in r²SCAN with a U missed measured ones by 0.5 eV on average, and was about as often too wide as too narrow.", "r²SCAN+U+rVV10 can choose the wrong magnetic order, or give one to a crystal that really has none."], "caution": "Some of these results are doubtful; see the notes after them.", "structure": {"cell": {"a": 6.863, "b": 7.685, "c": 9.737, "alpha": 79.44, "beta": 87.6, "gamma": 71.03}, "sites": [["N", "2i", 0.0417, 0.8069, 0.1898], ["H", "2i", 0.0631, -0.0206, 0.6969], ["H", "2i", 0.094, 0.1806, 0.4775], ["H", "2i", 0.114, 0.3525, 0.3026], ["H", "2i", 0.1375, 0.5759, 0.0937], ["H", "2i", 0.2422, 0.1934, 0.0178], ["H", "2i", 0.2464, 0.0865, 0.1718], ["H", "2i", 0.303, 0.7646, 0.868], ["H", "2i", 0.3974, 0.8112, 0.9999], ["H", "2i", 0.3595, 0.4049, 0.5873], ["H", "2i", 0.3726, 0.3854, 0.8407], ["H", "2i", 0.4158, 0.902, 0.4046], ["H", "2i", 0.3906, 0.6228, 0.3652], ["H", "2i", 0.4373, 0.176, 0.8134], ["H", "2i", 0.5082, 0.0548, 0.334], ["Co", "1a", 0, 0, 0], ["C", "2i", 0.0097, 0.5637, 0.4353], ["C", "2i", 0.0209, 0.1292, 0.6916], ["C", "2i", 0.0385, 0.2441, 0.5682], ["C", "2i", 0.0755, 0.4982, 0.3107], ["C", "2i", 0.0892, 0.6231, 0.1919], ["C", "2i", 0.3991, 0.6425, 0.6492], ["C", "2i", 0.4745, 0.4765, 0.5756], ["O", "2i", 0.1539, 0.1554, 0.0919], ["O", "2i", 0.2832, 0.8582, 0.9307], ["O", "2i", 0.3423, 0.6085, 0.7739], ["O", "2i", 0.3978, 0.8016, 0.5868], ["O", "2i", 0.3986, 0.2528, 0.8865], ["O", "2i", 0.4331, 0.9729, 0.3128]], "relaxed_in": "r²SCAN+U+rVV10 (U = 2.3 eV on Co)", "starting_structure": "a measured one from the Crystallography Open Database", "slab": {"atoms": 171, "thickness_A": 19.5, "surface_cell": {"a": 7.68, "b": 9.74, "gamma": 79.4}}}, "values": {"surface_energy_J_per_m2": 0.62, "ionisation_energy_eV": 5.51, "electron_affinity_eV": 3.18, "ionisation_energy_hse06_eV": 6.04, "electron_affinity_hse06_eV": 2.82, "gap_at_face_eV": 2.01, "empty_surface_states_below_conduction_bottom_eV": 0.32, "tensile_surface_stress_averaged_over_directions_N_per_m": 0.2, "outer_atoms_move_out_from_slab_middle_A": {"H": 0.06}, "moment_within_spheres_of_topmost_atoms_μB": {"Co": 2.62}, "their_moment_within_spheres_in_the_crystal_μB": {"Co": 2.62}}, "ground_state": {"method": "r²SCAN+U+rVV10", "program": "dft", "energy_above_hull_meV_per_atom": 94, "magnetic_order": "ferromagnetic", "kind_of_order_is_decided_in_this_method": false}, "notes_on_the_results": {"notes": ["Relaxing forms new H–C bonds of 1.08 Å in place of severed ones.", "It moves H atoms by up to 1.2 Å, so the values are of a face that has rearranged, and may no longer end as it was cut.", "In HSE06 the crystal and the slab may have their open shells in different states, so its band edges are less sure.", "Another cut of this face, which the learned potential puts about as low or lower, wasn't calculated to the end or failed a check.", "The remaining notes are on the crystal's structure and ground state.", "Its volume ends 7% smaller than in the measured structure from which it began. The calculation leaves out thermal and zero-point expansion.", "The lowest calculated mixture of competing phases rests on the fitted energy of Co, with which that metal's compounds are usually off by 0.1 eV for each of its atoms, and seldom by over 0.3. Alloys and other metal-rich compounds of Co are left out in r²SCAN+U+rVV10, and one of them might lower the mixture.", "The magnetic order is undecided, since the lowest states are too close to rank with confidence."]}, "run_times": {"this_property": ["The learned potential PET-OMat, first guess at the structure, which DFT may not use (57 atoms): 30 s on 4 vCPUs (Intel Xeon).", "The learned potential PET-OMat, screening and relaxations of candidate slabs, 6 runs: from 8 s (at most 96 atoms) to 17 min (at most 200 atoms, 12 faces) on 16 vCPUs, summing to 28 min.", "r²SCAN+U+rVV10 single point, 18 runs (spin-polarised): from 15 s (57 atoms, 24 k-points) to 16 min (171 atoms, 48 k-points, cell with vacuum) on 16 vCPUs, summing to 48 min.", "r²SCAN+U+rVV10 relaxation in a fixed cell, 9 runs (spin-polarised): from 55 s (57 atoms, 24 k-points, 8 steps) to 9.9 min (171 atoms, 6 k-points, cell with vacuum, 20 steps) on 16 vCPUs, summing to 30 min.", "r²SCAN+U+rVV10 single point with band energies, 4 runs (spin-polarised): from 13 s (57 atoms, 18 k-points, bands at 1 k-point) to 4.5 min (171 atoms, 6 k-points, bands at 17 k-points, cell with vacuum) on 16 vCPUs, summing to 11 min.", "HSE06 single point with band energies (57 atoms, 18 k-points, bands at 2 k-points, spin-polarised): 2.8 min on 16 vCPUs (Intel Xeon).", "HSE06 single point, 3 runs (114 atoms, 4 k-points, spin-polarised, cell with vacuum): 2.8 to 4.0 min each on 16 vCPUs (AMD EPYC), summing to 11 min.", "Together these used 35 vCPU-hours.", "These runs were for 5 cuts of its faces together."]}}